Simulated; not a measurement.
{"formula": "Mg5In", "space_group": "Cmmm", "property": "relaxed structure and formation energy", "method": {"name": "r²SCAN", "program": "dft", "known_error": "On alloys and other crystals with few anions or none in our tests, it missed measured formation enthalpies by 0.05 eV per atom and volumes by 1.5% on average. Its competing phases and elements may have used any of our builds. Put on one zero, their energies agreed within 0.13 meV per atom in nine of ten, but about one magnetic run in fifty ended in another state."}, "notes": ["A learned potential took the relaxation's first steps, and DFT finished it. No distortion of lower symmetry was looked for, except any that an order of spins or orbitals brings, so the crystal may be unstable against one.", "The hull is built from a list of measured and predicted phases of these elements, in the same method. Most of those were relaxed by a learned potential and then loosely by DFT, which in a few left the potential's cell as it was.", "The states at the Fermi level are averaged over about 0.1 eV.", "A label such as Mg1 counts that element's sites, in the structure's order.", "The formation energy is relative to hcp Mg and tetragonal In."], "values": {"formation_energy_eV_per_atom": -0.064, "energy_above_hull_meV_per_atom": 10, "cohesive_energy_eV_per_atom": 1.89, "band_gap_eV": 0.0, "states_at_fermi_level_per_eV_per_atom": 0.39, "unenhanced_sommerfeld_coefficient_mJ_per_K2_per_mol_of_atoms": 0.92, "density_g_per_cm3": 2.92, "volume_Å3_per_atom": 22.4, "magnetic_order": "none", "dimensions_of_bonding": 3, "is_polar": false, "nearest_neighbours_Å": {"Mg–In": 3.12, "Mg–Mg": 3.14}, "neighbours": {"Mg1": "8 Mg (4 at 3.14 and 4 at 3.15 Å) and 4 In at 3.17 Å [cuboctahedron]", "Mg2": "10 Mg at 3.15 to 3.20 Å and 2 In at 3.16 Å [cuboctahedron]", "Mg3": "2 In at 3.12 Å and 10 Mg (2 at 3.14, 4 at 3.17 and 4 at 3.20 Å) [cuboctahedron]", "In": "12 Mg (4 at 3.12, 4 at 3.16 and 4 at 3.17 Å) [cuboctahedron]"}, "lowest_mixture_of_other_formulas": [{"formula": "Mg3In", "space_group": "Pm-3m", "share_of_atoms": 0.667, "formation_energy_eV_per_atom": -0.111, "structure_is_from": "the Materials Project"}, {"formula": "Mg", "share_of_atoms": 0.333}], "energy_above_that_mixture_meV_per_atom": 10}, "structure": {"cell": {"a": 4.462, "b": 13.35, "c": 4.513}, "sites": [["Mg", "2a", 0, 0, 0], ["Mg", "4i", 0, 0.3338, 0], ["Mg", "4j", 0, 0.1639, 0.5], ["In", "2c", 0.5, 0, 0.5]], "relaxed_in": "r²SCAN", "before_relaxation": {"source": "a calculated one from the Alexandria database", "space_group": "Cmmm", "cell": {"a": 4.515, "b": 13.577, "c": 4.485}, "sites": [["Mg", "2a", 0, 0, 0], ["Mg", "4i", 0, 0.3327, 0], ["Mg", "4j", 0, 0.1654, 0.5], ["In", "2c", 0.5, 0, 0.5]]}}, "notes_on_the_results": {"notes": ["Another structure of this formula, one from the Materials Project in space group P-62m, lies 8 meV per atom above the crystal.", "No moments survive from a start with parallel spins."]}, "run_times": {"relaxation_and_ground_state": ["The learned potential PET-MAD, first guess at the structure, which DFT may not use (6 atoms): 8 s on 4 vCPUs (AMD EPYC).", "r²SCAN single point, 4 runs (6 atoms): from 6 s (240 k-points, light settings) to 13 s (648 k-points) on 4 vCPUs (AMD EPYC), summing to 37 s.", "r²SCAN relaxation (6 atoms, 270 k-points, 5 steps): 15 s on 4 vCPUs (AMD EPYC).", "r²SCAN single point with band energies (6 atoms, 324 k-points, bands at 261 k-points): 7 s on 16 vCPUs (AMD EPYC).", "Together these used 5.9 vCPU-minutes."]}}